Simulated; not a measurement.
{"property": "capture of carriers at a defect's level", "host": "bixbyite Y₂O₃", "formula": "Y2O3", "space_group": "Ia-3", "defect": "N on a site of O", "symbol": "N_O", "level": "(0/-1)", "series": ["Capture at the levels of N_O in bixbyite Y₂O₃", "Capture at the (0/-1) level of N_O in bixbyite Y₂O₃, alone and with a neighbouring defect", "Capture at the (0/-1) level of defects on a site of O in bixbyite Y₂O₃", "Capture at the (0/-1) level of N on an anion's site, in several hosts"], "method": "Every value is calculated by DFT, and not measured, in our plane-wave PAW DFT code. Each is under its method's name: the screened hybrid HSE06; DD-r²SCAN, which is r²SCAN with a share of 1/ε∞ = 0.267 of unscreened exact exchange; the middle-range hybrid HISS; or plain r²SCAN, whose gap is too narrow. The cell has 160 sites, on r²SCAN's lattice, with one mean-value k-point and smooth cutoffs centred on 510 eV (HSE06 and HISS) and 540 eV (DD-r²SCAN and r²SCAN). Each charge's start came from a search of many sites, shapes and spins in r²SCAN and HSE06, on an earlier build. HSE06 relaxed those starts. To find two states that a downhill path joins, one charge's structure is then given the other charge and relaxed. Each method relaxed both states at those spins, and followed each along the line through the minima, with closed shells kept unpolarised. Lower electronic states were searched for at both minima's structures, and not at the other points. The points take a looser SCF tolerance than the default, which moved a test's energy by under 0.2 meV. Where the carrier leaves its orbital on the defect, the difference of the two curves is extended as a straight line. Levels have Kumagai and Oba's correction (Phys. Rev. B 89, 195205), and count from that method's own band edges. The ions beyond the cell are added, as a second vibration that a point charge displaces, to the relaxation energies, Huang–Rhys factors, light, barriers and cross-sections. Cross-sections follow Alkauskas, Yan and Van de Walle (Phys. Rev. B 90, 075202), on each method's anharmonic curves. All take HSE06's electron–phonon coupling with the bands within 26 meV of the edge, uncorrected for the cell's charge, and a point charge's Sommerfeld factor at HSE06's harmonic mean mass. That analysis is by our own code. There is no spin–orbit coupling, dispersion term, vibrational entropy or narrowing of the gap by vibrations.", "lab_check": {"result": "This kind missed most of the marks that were set before it was compared with measurements. Only its levels passed. The figures are HSE06's, mostly for Si, Ge and GaN, and no gate oxide or silicon nitride was checked.", "levels": "Passed in HSE06 and DD-r²SCAN, and missed in the other two. 55 of 57 were found, and missed by 0.13 eV on average (10% of the gap), and by up to 0.67. DD-r²SCAN's missed by 0.13, HISS's by 0.18 and r²SCAN's by 0.28. Differences within a host missed by 0.14 eV, which is 90% of their mean size, though those over 0.2 eV had the right sign in 93% of pairs. The only three in oxides (Ga₂O₃ and ZnO) were all about 0.4 eV too shallow (34 to 71% of their depth). HSE06's gaps of GaN and AlN are 8% too narrow, and the other hybrids' 5 to 16% too wide. Oxides' gaps may be further off.", "relaxation_energies": "Missed. 20 were too large by 0.17 eV on average (53% of the measured mean), as an offset and not a factor, and the other hybrids' were larger still. In GaN about 0.07 eV of that comes from how the measured ones are defined. Changes within a host were good to 28%, and those over 0.1 eV had the right sign in 96% of pairs. Ten phonon energies were 37% too low, largely as they leave out the ions beyond the cell.", "light": "Missed. All 16 energies were too low, by 0.45 eV on average (17%; DD-r²SCAN's missed by 12% and HISS's by 11%) and by up to 1.3 in ZnO, though changes over 0.2 eV within a host all had the right sign. Ten widths in GaN were within 11% on average, but their order was unreliable.", "cross_sections": "Missed badly. 30 of 44 got a value. The 16 that release under three times their relaxation energy were off by a median factor of 10, and by up to 10⁵. The other 14 were off by a median factor of about 6,000, and by up to 10¹⁰ or more, nearly all too low, as were all 7 at attractive centres.", "barriers": "Missed. The cross-sections' own had a value for only 11, which missed by 0.02 eV on average, or as much as their size. Of the 16 classical barriers on the curves, 8 were under 0.1 eV, and the rest were 0.12 to 2.3 eV. So a high barrier or a small cross-section here doesn't show that the real capture is slow."}, "known_error": "A random sample, of 69 levels of 25 defects, was repeated in HSE06 in a cell about twice as large, at one k-point. In gaps over 2 eV the levels moved by 0.3% of the gap on average, the relaxation energies by 1.5% of their mean and the barriers by 5% of theirs. In narrower gaps those were 1.3%, 7% and 27%, the last mostly in a few cases. Cross-sections typically moved under twofold, but at worst by over 10⁵ (in Ge). By the later, fuller set of those repeats, about one in nine distances between the minima, and one in seven Huang–Rhys factors, moved by 10% or more. Searching 26 crossings in all coordinates changed their barriers by about 20% of their mean, and lowered 5 by over 0.1 eV. In a small cell, VASP's HSE06 repeated 172 sums of the two relaxation energies to 0.3% of their mean in the wider gaps, and to 0.5% in the narrower. In one more it ended in another electronic state, and was 55% higher. A barrier that rests on an extended curve is rough. Searching 61 defects again, with three times the random moves, found a lower state at 7 of their 183 stable charges (4%).", "definitions": "Q is the mass-weighted distance along the straight line from the higher charge's minimum (x = 0) to the lower's (x = 1). A charge's relaxation energy is its energy at the other's structure above its own minimum. Its phonon energy is from the cell's curvature along Q about that minimum, and its Huang–Rhys factor counts the phonons in its relaxation. A barrier on the curves is the least classical energy at which the two states meet, with the carrier at its band's edge. Tunnelling or a crossing off the line can make a real activation energy far lower, and a repulsive centre's field adds to it. Marcus's is (released − λ)²/4λ, for the mean relaxation energy λ, where the two are within twofold. A capture is inverted if it releases more than the final charge's relaxation energy. Light's energies are vertical ones, between the level and that band's edge. They're given where they lie in the gap and both charges keep the carrier on the defect, and don't show that it glows. A width is at half height, for a Gaussian. It takes one vibration along the line for all those in the cell, and so is narrower than they would give wherever soft and stiff ones both take part. A cross-section is for direct capture by many phonons alone, into one final structure, and is the coefficient over √(3kT/m), with the density-of-states mass. It leaves out capture through excited or hydrogen-like states, other vibrations, Auger capture and light, so a real one can be far larger. The carrier is taken to be in its band, though many oxides trap holes by themselves. A host's atom between the sites, with an empty site beside it, has sometimes just swung aside by about 1 Å, with its bonds whole. A small v is a vacancy.", "notes_with_values_in_HSE06_unless_they_name_another_method": ["In this host HSE06 traps a hole with no defect, about 0.13 eV from its band's edge. So a defect binds one only by as much as its level is deeper than that."], "band_gap_eV": {"HSE06": 5.66, "DD-r²SCAN": 6.82, "HISS": 6.42, "r²SCAN": 4.67}, "level_above_valence_band_eV": {"HSE06": 2.44, "DD-r²SCAN": 3.29, "HISS": 3.19, "r²SCAN": 1.71}, "distance_between_the_minima_u½Å": {"HSE06": 2.19, "DD-r²SCAN": 2.21, "HISS": 2.23, "r²SCAN": 2.09}, "longest_move_of_an_atom_Å": {"HSE06": 0.12, "DD-r²SCAN": 0.12, "HISS": 0.13, "r²SCAN": 0.12}, "part_of_each_relaxation_energy_from_ions_beyond_the_cell_eV": 0.29, "states": [{"charge": 0, "net_spin_μB": 1, "structure_in_HSE06": "One N lies on a 4-fold site of O, with 4 Y at 2.29 to 2.42 Å and 3 O at 2.94 to 2.95 Å.", "relaxation_energy_eV": {"HSE06": 1.07, "DD-r²SCAN": 1.12, "HISS": 1.14, "r²SCAN": 0.96}, "phonon_energy_meV": {"HSE06": 37, "DD-r²SCAN": 37, "HISS": 37, "r²SCAN": 36}, "Huang_Rhys_factor": {"HSE06": 25.0, "DD-r²SCAN": 26.0, "HISS": 27.0, "r²SCAN": 23.0}}, {"charge": -1, "net_spin_μB": 0, "structure_in_HSE06": "One N lies on a 4-fold site of O, with 4 Y at 2.21 to 2.28 Å.", "relaxation_energy_eV": {"HSE06": 1.1, "DD-r²SCAN": 1.13, "HISS": 1.16, "r²SCAN": 1.01}, "phonon_energy_meV": {"HSE06": 38, "DD-r²SCAN": 39, "HISS": 39, "r²SCAN": 38}, "Huang_Rhys_factor": {"HSE06": 25.0, "DD-r²SCAN": 26.0, "HISS": 26.0, "r²SCAN": 23.0}}], "electron_capture": {"reaction": "N_O(0) + e⁻ → N_O(-1)", "centre": "neutral", "energy_released_eV": {"HSE06": 3.22, "DD-r²SCAN": 3.52, "HISS": 3.23, "r²SCAN": 2.96}, "Marcus's_barrier_eV": {"HSE06": 1.06, "DD-r²SCAN": 1.28, "HISS": 0.94, "r²SCAN": 0.99}, "emitted_light_eV": {"HSE06": 2.13, "DD-r²SCAN": 2.39, "HISS": 2.07, "r²SCAN": 1.95}, "its_width_at_0_K_eV": {"HSE06": 0.53, "DD-r²SCAN": 0.54, "HISS": 0.55, "r²SCAN": 0.52}, "absorbed_light_that_frees_the_carrier_eV": {"HSE06": 4.29, "DD-r²SCAN": 4.64, "HISS": 4.37, "r²SCAN": 3.92}, "direct_multiphonon_cross_section_at_300_K_cm²": {"HSE06": "under 1e-24", "DD-r²SCAN": "under 1e-24", "HISS": 1.2e-24, "r²SCAN": 2e-24}, "in_HSE06": {"coupling_eV_per_u½Å": 0.011, "coupling_taken_at": "N_O(-1)", "Sommerfeld_factor_at_300_K": 1.0}}, "hole_capture": {"reaction": "N_O(-1) + h⁺ → N_O(0)", "centre": "attractive", "energy_released_eV": {"HSE06": 2.44, "DD-r²SCAN": 3.29, "HISS": 3.19, "r²SCAN": 1.71}, "barrier_rests_on_an_extended_curve_in": "DD-r²SCAN", "Marcus's_barrier_eV": {"HSE06": 0.42, "DD-r²SCAN": 1.05, "HISS": 0.9, "r²SCAN": 0.13}, "emitted_light_eV": {"HSE06": 1.37, "DD-r²SCAN": 2.17, "HISS": 2.05, "r²SCAN": 0.75}, "its_width_at_0_K_eV": {"HSE06": 0.52, "DD-r²SCAN": 0.54, "HISS": 0.55, "r²SCAN": 0.49}, "absorbed_light_that_frees_the_carrier_eV": {"HSE06": 3.53, "DD-r²SCAN": 4.43, "HISS": 4.35, "r²SCAN": 2.72}, "doubts_on_the_cross_section": "An attractive centre often captures much faster through its hydrogen-like states.", "direct_multiphonon_cross_section_at_300_K_cm²": {"HSE06": 4e-19, "DD-r²SCAN": 1.1e-24, "HISS": 2.2e-23, "r²SCAN": 3.5e-16}, "its_range_among_the_hybrids_in_decades": 5.6, "in_HSE06": {"coupling_eV_per_u½Å": 0.0059, "coupling_taken_at": "N_O(0)", "Sommerfeld_factor_at_300_K": 20.0, "coefficient_at_300_K_cm³_per_s": 2.8e-12, "cross_section_cm²": {"150 K": 1.3e-19, "450 K": 1.7e-18}, "its_activation_energy_near_300_K_eV": 0.08}}, "agreement_between_methods": {"the_level_lies": {"in the gap's lower half": "HSE06, DD-r²SCAN, HISS and r²SCAN"}, "the_lower_barrier_on_the_curves_is": {"the hole's": "HSE06, DD-r²SCAN and r²SCAN", "neither, within 0.05 eV or both too high": "HISS"}, "the_electron's_capture_is": {"inverted": "HSE06, DD-r²SCAN, HISS and r²SCAN"}, "the_hole's_capture_is": {"inverted": "HSE06, DD-r²SCAN, HISS and r²SCAN"}, "range_of_λ_among_the_hybrids_as_percent_of_its_mean": 6}, "atoms_in_HSE06": {"orbital_that_takes_the_carrier": "By Löwdin's projections at x = 0.5 and one k-point, which can make like atoms differ, it has 67% on N1 (mostly p) and 7% on Y4 (mostly d), and 0% on the half of the atoms that is furthest from the defect.", "bonds_and_near_distances_that_change_most_Å_from_0_to_-1": ["Y4–N1 2.420 → 2.279", "Y3–N1 2.358 → 2.228", "Y3–O6 2.270 → 2.384", "O4–Y1 2.307 → 2.417", "Y4–O5 2.219 → 2.326", "Y2–N1 2.319 → 2.223"], "columns": "atom | place at x = 0, in Å from the defect's middle | move to x = 1, in Å | moments at x = 0 and 1, in μB | Bader charges likewise", "nearest_atoms": ["N1 | 0.00 0.00 0.00 | -0.03 -0.07 -0.02 | 0.74 0.00 | -1.43 -1.93", "Y1 | 1.04 1.11 -1.71 | -0.05 -0.06 0.10 | 0.02 0.00 | 2.20 2.18", "Y2 | -1.68 0.76 1.41 | 0.08 -0.03 -0.07 | 0.02 0.00 | 2.20 2.17", "Y3 | 1.01 -1.61 1.39 | -0.02 0.08 -0.07 | 0.03 0.00 | 2.22 2.19", "Y4 | -1.29 -1.58 -1.30 | 0.04 0.05 0.04 | 0.07 0.00 | 2.21 2.19", "O1 | -0.47 -0.19 -2.89 | 0.00 -0.01 -0.07 | 0.02 0.00 | -1.48 -1.49", "O2 | -2.90 -0.53 -0.12 | -0.06 -0.02 -0.01 | 0.02 0.00 | -1.49 -1.49", "O3 | -0.37 -0.53 2.88 | 0.01 0.00 0.03 | 0.01 0.00 | -1.49 -1.49", "O4 | 2.54 2.37 -2.93 | 0.00 0.00 0.01 | 0.00 0.00 | -1.49 -1.49", "O5 | -2.89 -2.61 -2.44 | -0.03 -0.01 -0.03 | 0.01 0.00 | -1.48 -1.49", "O6 | 2.08 -3.08 2.75 | 0.01 0.00 0.01 | 0.00 0.00 | -1.49 -1.49"]}, "curves_in_HSE06": {"columns": "x | Q in u½Å | the cell's energy in eV above its own minimum, of N_O(0) | of N_O(-1). Brackets mark a point that the curve leaves out, as one charge's electrons are changing their state there or before it, and a dash one that wasn't obtained.", "points": ["-1.85 | -4.06 | 2.603 | 6.065", "-1.36 | -2.98 | 1.400 | 4.226", "-0.89 | -1.95 | 0.599 | 2.756", "-0.43 | -0.93 | 0.139 | 1.604", "0.00 | 0.00 | 0.000 | 0.804", "0.25 | 0.55 | 0.048 | 0.458", "0.50 | 1.09 | 0.193 | 0.206", "0.75 | 1.64 | 0.435 | 0.052", "1.00 | 2.19 | 0.776 | 0.000", "1.41 | 3.09 | 1.553 | 0.146", "1.83 | 4.01 | 2.591 | 0.609", "2.25 | 4.93 | (3.634) | 1.410", "2.68 | 5.86 | – | 2.612"]}, "host_crystal": {"primitive_cell_Å": ["5.3045 5.3045 5.3045", "5.3045 -5.3045 -5.3045", "-5.3045 5.3045 -5.3045"], "supercell_matrix": [[-1, 1, 0], [0, -1, 1], [1, 2, 1]], "nearest_image_Å": 15, "means_over_directions_in_r²SCAN": {"optical_permittivity": 3.75, "static_permittivity": 12.8, "mean_longitudinal_optical_phonon_meV": 74}, "masses_of_one_band_and_valley_in_HSE06": {"electron": {"density_of_states": 0.52, "harmonic_mean": 0.52}, "hole": {"density_of_states": 2.9, "harmonic_mean": 2.5}}}, "run_times": ["HSE06 relaxation and search for lower electronic states in our DFT code, 3 runs (160 atoms): 28 to 40 s each on one H100.", "HSE06 in our DFT code: both charges' relaxations, the points of both curves, and the searches for lower electronic states (160 atoms): 276 s on one H100.", "HSE06 relaxation of the perfect supercell, and band edges in the primitive cell, in our DFT code (160 atoms): 20 s on one H200.", "HSE06 electron–phonon couplings with the band edges in our DFT code (160 atoms): 296 s on one H100.", "DD-r²SCAN in our DFT code: both charges' relaxations, the points of both curves, and the searches for lower electronic states (160 atoms): 392 s on one H100.", "DD-r²SCAN relaxation of the perfect supercell, and band edges in the primitive cell, in our DFT code (160 atoms): 20 s on one H200.", "HISS in our DFT code: both charges' relaxations, the points of both curves, and the searches for lower electronic states (160 atoms): 381 s on one H100.", "HISS relaxation of the perfect supercell, and band edges in the primitive cell, in our DFT code (160 atoms): 37 s on one H200.", "r²SCAN in our DFT code: both charges' relaxations, the points of both curves, and the searches for lower electronic states (160 atoms): 1,441 s on 32 vCPUs (AMD EPYC 9755).", "r²SCAN relaxation of the perfect supercell, and band edges in the primitive cell, in our DFT code (160 atoms): 18 s on 32 vCPUs (AMD EPYC)."]}